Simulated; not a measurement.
{"formula": "Ba2AuInTe5", "space_group": "Cmc2_1", "property": "band gap", "method": {"name": "HSE06, without phonons or spin–orbit coupling, but for the values that name the coupling", "program": "dft", "known_error": "In our tests HSE06 closed several narrow gaps, of up to 0.3 eV, and an optical one of 0.75 eV. A zero can also be false where the real crystal has a lower symmetry."}, "notes": ["The calculation keeps the crystal's symmetry, so it could miss a gap that needs orbitals or charges to order, or atoms to pair."], "caution": "The crystal's structure or ground state is in some doubt; see the notes after the results.", "values": {"band_gap_eV": 0.0, "band_gap_with_spin_orbit_eV": 0.0}, "structure": {"cell": {"a": 4.464, "b": 22.436, "c": 12.755}, "sites": [["Ba", "4a", 0, 0.0548, 0], ["Ba", "4a", 0, 0.1706, 0.3538], ["Au", "4a", 0, 0.1966, 0.7987], ["In", "4a", 0, 0.4119, 0.1466], ["Te", "4a", 0, 0.0301, 0.7331], ["Te", "4a", 0, 0.2876, 0.1639], ["Te", "4a", 0, 0.3213, 0.4403], ["Te", "4a", 0, 0.3696, 0.6578], ["Te", "4a", 0, 0.4384, 0.9336]], "relaxed_in": "r²SCAN+rVV10", "starting_structure": "a calculated one from the Alexandria database"}, "ground_state": {"method": "r²SCAN+rVV10", "program": "dft", "energy_above_hull_meV_per_atom": 108, "band_gap_eV": 0.0, "band_gap_with_spin_orbit_eV": 0.0, "magnetic_order": "none"}, "notes_on_the_results": {"notes": ["The bands touch, cross or nearly do, so any gap is under 0.05 eV.", "The band edges aren't followed once the gap has closed, so how far the bands overlap or have crossed is unknown.", "When HSE06 is made self-consistent with spin–orbit coupling, any gap is still under 0.05 eV.", "The remaining notes are on the crystal's structure and ground state.", "The ground state's bands, in r²SCAN+rVV10, touch or overlap only slightly, and that functional can close a real gap."]}, "run_times": {"this_property": ["HSE06 single point with band energies (18 atoms, 36 k-points, bands at 6 k-points): 3.0 min on 32 vCPUs (Intel Xeon).", "HSE06+SOC single point with band energies (18 atoms, 36 k-points, bands at 3 k-points): 26 min on 8 vCPUs (Intel Xeon).", "Together these used 5.0 vCPU-hours."]}}